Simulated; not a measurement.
{"material": "amorphous CaSiO₃ on GaN", "family": "amorphous insulators on GaN and silicon carbide", "design": {"channel": "GaN", "host": "Si", "guest": "Ca", "share": 0.5, "nitrogen": 0}, "what": "one periodic stack of amorphous CaSiO₃ and GaN(0001), with two interfaces", "formula": "Ca24Ga120H18N120O81Si24", "method": "Quenched from the melt with the learned potential PET-MAD, and partly relaxed in r²SCAN with the channel's inner planes held. The barriers use this stack's line-up, HSE06 edges for the channel, and dielectric-dependent PBE0 edges for the vibrating glass. The channel is two mirrored halves, whose backs are capped with hydrogen and face each other across a gap.", "check_against_measurements": {"summary": "Barriers for holes were compared with 18 photoemission values from three groups, mostly of simple oxides on GaN. A change of insulator within one group's values was 0.63 eV off, against 1.03 eV for predicting no change, but among the metal oxides alone it was hardly better than predicting no change. Barriers for electrons failed the same check (1.6 eV off, no better than no change), and oxynitrides, the interface's own dipole and the other properties are unchecked.", "properties": {"barrier for holes": {"bar": "missed, with an error in a change of 0.63 eV, where 0.5 was allowed and predicting no change gives 1.03", "least_change_taken_as_resolved": "0.65 eV"}}, "failed": {"barrier for electrons": "an error in a change of 1.63 eV, against a bar of 0.50 and 1.60 for predicting no change"}}, "known_limit": "Against 12 measured cases on GaN and SiC, ten of this method's conduction edges were within about 0.8 eV, as often high as low. MgO's was about 3 eV too low, and that of an oxide of Al and Ti 1.5 eV too high. So a change in the barrier for electrons between insulators was no better than predicting none.", "caveats": ["By our own rule, a cell is partly crystallised if its cations' strongest Bragg peak is over half a perfect crystal's. Glassy ones have 0.15 to 0.4 of it, and some lie between.", "The hybrid's gaps of these glasses can miss those of real films by about 2 eV either way. Silica's is 9.9 eV against a measured 8.9 (Afanas'ev and Stesmans, 2000), and MgO's barriers on GaN are 2.3 eV for holes and 0.1 for electrons, against a measured 1.2 and 2.8 (Supardan and colleagues, 2019)."], "against_photoemission": "This very pair wasn't compared. In the check's SiO₂ on GaN, the barrier for holes is within 0.1 eV of the median of 2 series of measurements (whose values span 1.2 eV). This design may miss by another amount.", "quench_ps": 13.8, "partly_crystallised": false, "strongest_bragg_peak_of_the_cations": 0.162, "barriers_ev": {"electrons": 2.306, "holes": 1.883}, "r2scan_gap_at_one_k_point_ev": 2.384, "largest_force_left_ev_angstrom": 0.1, "structure_from_learned_potential": {"lattice_angstrom": [[9.567, 5.524, 0.0], [-9.567, 5.524, 0.0], [0.0, 0.0, 49.07]], "sites_fractional": [["Ga", 0.9975, 0.5033, 0.5723], ["Ga", 0.164, 0.8363, 0.5686], ["Ga", 0.9933, 0.0009, 0.5722], ["Ga", 0.1577, 0.3313, 0.5745], ["Ga", 0.3304, 0.6697, 0.573], ["Ga", 0.3287, 0.1698, 0.5702], ["Ga", 0.4965, 0.5011, 0.5718], ["Ga", 0.6599, 0.8321, 0.5709], ["Ga", 0.4958, 0.9975, 0.5689], ["Ga", 0.6574, 0.331, 0.5722], ["Ga", 0.8277, 0.6674, 0.5715], ["Ga", 0.8257, 0.1661, 0.5711], ["N", 0.1641, 0.6672, 0.5583], ["N", 0.3306, 0.0035, 0.558], ["N", 0.1599, 0.1675, 0.559], ["N", 0.3256, 0.498, 0.5608], ["N", 0.4941, 0.83, 0.5566], ["N", 0.4957, 0.3344, 0.5575], ["N", 0.6629, 0.6661, 0.5586], ["N", 0.8278, 0.9997, 0.5585], ["N", 0.6625, 0.1688, 0.5583], ["N", 0.8271, 0.498, 0.5597], ["N", 0.9937, 0.836, 0.558], ["N", 0.9948, 0.3357, 0.5594], ["Ga", 0.167, 0.6661, 0.5188], ["Ga", 0.3333, 0.0009, 0.5182], ["Ga", 0.1654, 0.1671, 0.5192], ["Ga", 0.3319, 0.4995, 0.52], ["Ga", 0.4991, 0.8321, 0.5181], ["Ga", 0.5, 0.3337, 0.5185], ["Ga", 0.6662, 0.6664, 0.5189], ["Ga", 0.8327, 0.9997, 0.5189], ["Ga", 0.6669, 0.1676, 0.5186], ["Ga", 0.8327, 0.4994, 0.5194], ["Ga", 0.9985, 0.834, 0.5186], ["Ga", 0.0, 0.3341, 0.5194], ["N", 0.0, 0.5, 0.5058], ["N", 0.1667, 0.8333, 0.5058], ["N", 0.0, 0.0, 0.5058], ["N", 0.1667, 0.3333, 0.5058], ["N", 0.3333, 0.6667, 0.5058], ["N", 0.3333, 0.1667, 0.5058], ["N", 0.5, 0.5, 0.5058], ["N", 0.6667, 0.8333, 0.5058], ["N", 0.5, 0.0, 0.5058], ["N", 0.6667, 0.3333, 0.5058], ["N", 0.8333, 0.6667, 0.5058], ["N", 0.8333, 0.1667, 0.5058], ["Ga", 0.0, 0.5, 0.4659], ["Ga", 0.1667, 0.8333, 0.4659], ["Ga", 0.0, 0.0, 0.4659], ["Ga", 0.1667, 0.3333, 0.4659], ["Ga", 0.3333, 0.6667, 0.4659], ["Ga", 0.3333, 0.1667, 0.4659], ["Ga", 0.5, 0.5, 0.4659], ["Ga", 0.6667, 0.8333, 0.4659], ["Ga", 0.5, 0.0, 0.4659], ["Ga", 0.6667, 0.3333, 0.4659], ["Ga", 0.8333, 0.6667, 0.4659], ["Ga", 0.8333, 0.1667, 0.4659], ["N", 0.1667, 0.6667, 0.4529], ["N", 0.3333, 1.0, 0.4529], ["N", 0.1667, 0.1667, 0.4529], ["N", 0.3333, 0.5, 0.4529], ["N", 0.5, 0.8333, 0.4529], ["N", 0.5, 0.3333, 0.4529], ["N", 0.6667, 0.6667, 0.4529], ["N", 0.8333, 1.0, 0.4529], ["N", 0.6667, 0.1667, 0.4529], ["N", 0.8333, 0.5, 0.4529], ["N", 0.0, 0.8333, 0.4529], ["N", 1.0, 0.3333, 0.4529], ["Ga", 0.1667, 0.6667, 0.413], ["Ga", 0.3333, 1.0, 0.413], ["Ga", 0.1667, 0.1667, 0.413], ["Ga", 0.3333, 0.5, 0.413], ["Ga", 0.5, 0.8333, 0.413], ["Ga", 0.5, 0.3333, 0.413], ["Ga", 0.6667, 0.6667, 0.413], ["Ga", 0.8333, 1.0, 0.413], ["Ga", 0.6667, 0.1667, 0.413], ["Ga", 0.8333, 0.5, 0.413], ["Ga", 0.0, 0.8333, 0.413], ["Ga", 1.0, 0.3333, 0.413], ["N", 0.0, 0.5, 0.4], ["N", 0.1667, 0.8333, 0.4], ["N", 0.0, 0.0, 0.4], ["N", 0.1667, 0.3333, 0.4], ["N", 0.3333, 0.6667, 0.4], ["N", 0.3333, 0.1667, 0.4], ["N", 0.5, 0.5, 0.4], ["N", 0.6667, 0.8333, 0.4], ["N", 0.5, 0.0, 0.4], ["N", 0.6667, 0.3333, 0.4], ["N", 0.8333, 0.6667, 0.4], ["N", 0.8333, 0.1667, 0.4], ["Ga", 0.0, 0.5, 0.3601], ["Ga", 0.1667, 0.8333, 0.3601], ["Ga", 0.0, 0.0, 0.3601], ["Ga", 0.1667, 0.3333, 0.3601], ["Ga", 0.3333, 0.6667, 0.3601], ["Ga", 0.3333, 0.1667, 0.3601], ["Ga", 0.5, 0.5, 0.3601], ["Ga", 0.6667, 0.8333, 0.3601], ["Ga", 0.5, 0.0, 0.3601], ["Ga", 0.6667, 0.3333, 0.3601], ["Ga", 0.8333, 0.6667, 0.3601], ["Ga", 0.8333, 0.1667, 0.3601], ["N", 0.1667, 0.6667, 0.347], ["N", 0.3333, 1.0, 0.347], ["N", 0.1667, 0.1667, 0.347], ["N", 0.3333, 0.5, 0.347], ["N", 0.5, 0.8333, 0.347], ["N", 0.5, 0.3333, 0.347], ["N", 0.6667, 0.6667, 0.347], ["N", 0.8333, 1.0, 0.347], ["N", 0.6667, 0.1667, 0.347], ["N", 0.8333, 0.5, 0.347], ["N", 0.0, 0.8333, 0.347], ["N", 1.0, 0.3333, 0.347], ["H", 0.3333, 1.0, 0.3262], ["H", 0.1667, 0.1667, 0.3262], ["H", 0.3333, 0.5, 0.3262], ["H", 0.5, 0.8333, 0.3262], ["H", 0.6667, 0.6667, 0.3262], ["H", 0.6667, 0.1667, 0.3262], ["H", 0.8333, 0.5, 0.3262], ["H", 0.0, 0.8333, 0.3262], ["H", 1.0, 0.3333, 0.3262], ["Ga", 0.0067, 0.5011, 0.9982], ["Ga", 0.1668, 0.8283, 0.0029], ["Ga", 0.0046, 0.9975, 0.9987], ["Ga", 0.1695, 0.3302, 0.9959], ["Ga", 0.3358, 0.6652, 0.9997], ["Ga", 0.3399, 0.1658, 0.9962], ["Ga", 0.5002, 0.4958, 0.0014], ["Ga", 0.67, 0.8328, 0.0035], ["Ga", 0.5031, 0.9973, 0.9995], ["Ga", 0.6694, 0.3292, 0.0016], ["Ga", 0.8323, 0.6609, 0.9988], ["Ga", 0.8381, 0.1648, 0.0003], ["N", 0.1686, 0.6618, 0.0142], ["N", 0.3373, 0.9992, 0.012], ["N", 0.1727, 0.1659, 0.0113], ["N", 0.3338, 0.4974, 0.0121], ["N", 0.5004, 0.8315, 0.0136], ["N", 0.5012, 0.3285, 0.0135], ["N", 0.6687, 0.6639, 0.0133], ["N", 0.8401, 0.0006, 0.0139], ["N", 0.6695, 0.1632, 0.0132], ["N", 0.8388, 0.4987, 0.0122], ["N", 0.9973, 0.8263, 0.0132], ["N", 0.0037, 0.3332, 0.0113], ["Ga", 0.1666, 0.6652, 0.0533], ["Ga", 0.3346, 0.0014, 0.0523], ["Ga", 0.1681, 0.1672, 0.0514], ["Ga", 0.3325, 0.4991, 0.0522], ["Ga", 0.499, 0.833, 0.0531], ["Ga", 0.4991, 0.3315, 0.0529], ["Ga", 0.6673, 0.6658, 0.0532], ["Ga", 0.8355, 0.001, 0.0532], ["Ga", 0.6671, 0.1659, 0.053], ["Ga", 0.8351, 0.5007, 0.0525], ["Ga", 0.9988, 0.8325, 0.0528], ["Ga", 0.0014, 0.3339, 0.0519], ["N", 0.0, 0.5, 0.066], ["N", 0.1667, 0.8333, 0.066], ["N", 0.0, 0.0, 0.066], ["N", 0.1667, 0.3333, 0.066], ["N", 0.3333, 0.6667, 0.066], ["N", 0.3333, 0.1667, 0.066], ["N", 0.5, 0.5, 0.066], ["N", 0.6667, 0.8333, 0.066], ["N", 0.5, 0.0, 0.066], ["N", 0.6667, 0.3333, 0.066], ["N", 0.8333, 0.6667, 0.066], ["N", 0.8333, 0.1667, 0.066], ["Ga", 0.0, 0.5, 0.1059], ["Ga", 0.1667, 0.8333, 0.1059], ["Ga", 0.0, 0.0, 0.1059], ["Ga", 0.1667, 0.3333, 0.1059], ["Ga", 0.3333, 0.6667, 0.1059], ["Ga", 0.3333, 0.1667, 0.1059], ["Ga", 0.5, 0.5, 0.1059], ["Ga", 0.6667, 0.8333, 0.1059], ["Ga", 0.5, 0.0, 0.1059], ["Ga", 0.6667, 0.3333, 0.1059], ["Ga", 0.8333, 0.6667, 0.1059], ["Ga", 0.8333, 0.1667, 0.1059], ["N", 0.1667, 0.6667, 0.1189], ["N", 0.3333, 1.0, 0.1189], ["N", 0.1667, 0.1667, 0.1189], ["N", 0.3333, 0.5, 0.1189], ["N", 0.5, 0.8333, 0.1189], ["N", 0.5, 0.3333, 0.1189], ["N", 0.6667, 0.6667, 0.1189], ["N", 0.8333, 1.0, 0.1189], ["N", 0.6667, 0.1667, 0.1189], ["N", 0.8333, 0.5, 0.1189], ["N", 0.0, 0.8333, 0.1189], ["N", 1.0, 0.3333, 0.1189], ["Ga", 0.1667, 0.6667, 0.1588], ["Ga", 0.3333, 1.0, 0.1588], ["Ga", 0.1667, 0.1667, 0.1588], ["Ga", 0.3333, 0.5, 0.1588], ["Ga", 0.5, 0.8333, 0.1588], ["Ga", 0.5, 0.3333, 0.1588], ["Ga", 0.6667, 0.6667, 0.1588], ["Ga", 0.8333, 1.0, 0.1588], ["Ga", 0.6667, 0.1667, 0.1588], ["Ga", 0.8333, 0.5, 0.1588], ["Ga", 0.0, 0.8333, 0.1588], ["Ga", 1.0, 0.3333, 0.1588], ["N", 0.0, 0.5, 0.1718], ["N", 0.1667, 0.8333, 0.1718], ["N", 0.0, 0.0, 0.1718], ["N", 0.1667, 0.3333, 0.1718], ["N", 0.3333, 0.6667, 0.1718], ["N", 0.3333, 0.1667, 0.1718], ["N", 0.5, 0.5, 0.1718], ["N", 0.6667, 0.8333, 0.1718], ["N", 0.5, 0.0, 0.1718], ["N", 0.6667, 0.3333, 0.1718], ["N", 0.8333, 0.6667, 0.1718], ["N", 0.8333, 0.1667, 0.1718], ["Ga", 0.0, 0.5, 0.2117], ["Ga", 0.1667, 0.8333, 0.2117], ["Ga", 0.0, 0.0, 0.2117], ["Ga", 0.1667, 0.3333, 0.2117], ["Ga", 0.3333, 0.6667, 0.2117], ["Ga", 0.3333, 0.1667, 0.2117], ["Ga", 0.5, 0.5, 0.2117], ["Ga", 0.6667, 0.8333, 0.2117], ["Ga", 0.5, 0.0, 0.2117], ["Ga", 0.6667, 0.3333, 0.2117], ["Ga", 0.8333, 0.6667, 0.2117], ["Ga", 0.8333, 0.1667, 0.2117], ["N", 0.1667, 0.6667, 0.2248], ["N", 0.3333, 1.0, 0.2248], ["N", 0.1667, 0.1667, 0.2248], ["N", 0.3333, 0.5, 0.2248], ["N", 0.5, 0.8333, 0.2248], ["N", 0.5, 0.3333, 0.2248], ["N", 0.6667, 0.6667, 0.2248], ["N", 0.8333, 1.0, 0.2248], ["N", 0.6667, 0.1667, 0.2248], ["N", 0.8333, 0.5, 0.2248], ["N", 0.0, 0.8333, 0.2248], ["N", 1.0, 0.3333, 0.2248], ["H", 0.3333, 1.0, 0.2455], ["H", 0.1667, 0.1667, 0.2455], ["H", 0.3333, 0.5, 0.2455], ["H", 0.5, 0.8333, 0.2455], ["H", 0.6667, 0.6667, 0.2455], ["H", 0.6667, 0.1667, 0.2455], ["H", 0.8333, 0.5, 0.2455], ["H", 0.0, 0.8333, 0.2455], ["H", 1.0, 0.3333, 0.2455], ["Si", 0.481, 0.3278, 0.6194], ["O", 0.0351, 0.6269, 0.7192], ["Si", 0.1821, 0.6796, 0.9516], ["O", 0.2811, 0.2985, 0.8089], ["Si", 0.9185, 0.0458, 0.681], ["O", 0.2177, 0.3477, 0.6897], ["O", 0.1197, 0.3625, 0.7828], ["O", 0.2731, 0.5675, 0.8413], ["O", 0.5947, 0.4136, 0.921], ["O", 0.4415, 0.0266, 0.7599], ["O", 0.2504, 0.9718, 0.7982], ["O", 0.9899, 0.0286, 0.6105], ["Ca", 0.9215, 0.3426, 0.857], ["O", 0.2126, 0.7801, 0.8659], ["O", 0.3692, 0.0565, 0.6548], ["Si", 0.6818, 0.9941, 0.9532], ["Si", 0.2035, 0.2041, 0.7023], ["Ca", 0.5552, 0.9568, 0.8539], ["O", 0.0985, 0.5779, 0.7686], ["Ca", 0.5453, 0.1647, 0.9295], ["O", 0.9136, 0.4236, 0.6843], ["O", 0.8739, 0.3047, 0.767], ["O", 0.0417, 0.5284, 0.9594], ["O", 0.0344, 0.0992, 0.7894], ["O", 0.8036, 0.8852, 0.6756], ["Ca", 0.3305, 0.3277, 0.9344], ["O", 0.8271, 0.1567, 0.609], ["Ca", 0.0985, 0.5419, 0.6553], ["O", 0.036, 0.2283, 0.8343], ["O", 0.3583, 0.1594, 0.9584], ["O", 0.2011, 0.51, 0.7274], ["O", 0.5592, 0.875, 0.7616], ["Ca", 0.4473, 0.5273, 0.8265], ["Ca", 0.8057, 0.7036, 0.6558], ["O", 0.761, 0.9997, 0.8684], ["O", 0.6739, 0.6058, 0.8395], ["Ca", 0.2762, 0.1533, 0.771], ["O", 0.4704, 0.331, 0.6525], ["O", 0.5122, 0.4772, 0.9641], ["O", 0.4224, 0.8741, 0.8056], ["Ca", 0.6706, 0.3385, 0.7699], ["O", 0.3539, 0.209, 0.6978], ["O", 0.6275, 0.8129, 0.6073], ["O", 0.3347, 0.1936, 0.6079], ["Ca", 0.748, 0.212, 0.7066], ["O", 0.1928, 0.7272, 0.9194], ["O", 0.3735, 0.4524, 0.8742], ["Si", 0.1148, 0.2476, 0.806], ["O", 0.823, 0.5161, 0.8643], ["O", 0.4478, 0.6476, 0.7898], ["O", 0.9381, 0.1446, 0.654], ["Ca", 0.5965, 0.4691, 0.878], ["O", 0.0035, 0.965, 0.9628], ["Ca", 0.1636, 0.6864, 0.8209], ["O", 0.126, 0.4354, 0.8881], ["O", 0.5212, 0.1608, 0.8037], ["Si", 0.0072, 0.6905, 0.6183], ["O", 0.013, 0.5501, 0.6097], ["Si", 0.4032, 0.0028, 0.7931], ["Si", 0.8028, 0.0748, 0.8974], ["Ca", 0.1724, 0.004, 0.6359], ["O", 0.1629, 0.8023, 0.9658], ["O", 0.5084, 0.4762, 0.6083], ["O", 0.7929, 0.5885, 0.693], ["O", 0.9588, 0.0977, 0.9052], ["Si", 0.0058, 0.4217, 0.784], ["Si", 0.6456, 0.4672, 0.952], ["O", 0.3684, 0.6876, 0.8886], ["Ca", 0.5479, 0.802, 0.6879], ["O", 0.2115, 0.1368, 0.9026], ["O", 0.6102, 0.3007, 0.6098], ["O", 0.1681, 0.3293, 0.9591], ["O", 0.7834, 0.6202, 0.9599], ["Ca", 0.8785, 0.9802, 0.8304], ["O", 0.4496, 0.5548, 0.7132], ["Ca", 0.9645, 0.1628, 0.751], ["Si", 0.9666, 0.1585, 0.6212], ["Si", 0.3038, 0.7928, 0.8932], ["O", 0.5459, 0.0082, 0.9611], ["O", 0.7076, 0.4124, 0.8156], ["O", 0.5468, 0.9716, 0.7144], ["Si", 0.5008, 0.8343, 0.619], ["O", 0.5954, 0.2314, 0.6817], ["O", 0.0464, 0.9996, 0.8611], ["Ca", 0.0061, 0.7606, 0.8694], ["O", 0.3025, 0.776, 0.738], ["Ca", 0.1774, 0.9699, 0.9392], ["O", 0.765, 0.4086, 0.7281], ["O", 0.6759, 0.1903, 0.8459], ["Ca", 0.2594, 0.2175, 0.8556], ["O", 0.6735, 0.8553, 0.9662], ["O", 0.698, 0.9653, 0.921], ["O", 0.1731, 0.1964, 0.7344], ["Ca", 0.5726, 0.4293, 0.7133], ["O", 0.9871, 0.457, 0.8144], ["O", 0.8848, 0.1111, 0.7074], ["Si", 0.8777, 0.5158, 0.7052], ["O", 0.4886, 0.2805, 0.8497], ["O", 0.1051, 0.3028, 0.6114], ["Ca", 0.8258, 0.8266, 0.9392], ["Ca", 0.6193, 0.124, 0.6382], ["O", 0.8584, 0.6778, 0.609], ["O", 0.484, 0.3597, 0.7563], ["Ca", 0.0087, 0.3339, 0.9313], ["Si", 0.2761, 0.5304, 0.8734], ["O", 0.3192, 0.6788, 0.9625], ["Si", 0.2968, 0.5099, 0.7005], ["O", 0.426, 0.9532, 0.8977], ["O", 0.6699, 0.3425, 0.9639], ["O", 0.8201, 0.1413, 0.9622], ["Si", 0.4615, 0.9113, 0.7417], ["O", 0.6547, 0.8821, 0.8142], ["O", 0.5048, 0.9742, 0.6051], ["O", 0.942, 0.6906, 0.8244], ["O", 0.0834, 0.0721, 0.6842], ["O", 0.9922, 0.8748, 0.9074], ["Si", 0.4435, 0.1954, 0.6719], ["Si", 0.5296, 0.8143, 0.793], ["Si", 0.7939, 0.5632, 0.8342], ["Si", 0.5977, 0.2602, 0.8313], ["O", 0.1382, 0.8333, 0.6056], ["O", 0.3503, 0.6995, 0.6103], ["O", 0.0204, 0.714, 0.6506], ["Si", 0.1564, 0.626, 0.7374], ["Ca", 0.3619, 0.4743, 0.759], ["O", 0.8114, 0.2226, 0.9014], ["Si", 0.0509, 0.0288, 0.8936], ["O", 0.5379, 0.8882, 0.6499], ["O", 0.3037, 0.6164, 0.6781]]}, "structure_after_r2scan": {"lattice_angstrom": [[9.567, 5.524, 0.0], [-9.567, 5.524, 0.0], [0.0, 0.0, 49.07]], "sites_fractional": [["Ga", 0.9994, 0.5042, 0.5727], ["Ga", 0.1657, 0.837, 0.5687], ["Ga", 0.9954, 0.0017, 0.5726], ["Ga", 0.1595, 0.3321, 0.5744], ["Ga", 0.3321, 0.6705, 0.5734], ["Ga", 0.3305, 0.1709, 0.5703], ["Ga", 0.4981, 0.502, 0.5717], ["Ga", 0.6618, 0.8329, 0.5712], ["Ga", 0.4973, 0.9979, 0.5692], ["Ga", 0.6593, 0.3318, 0.5723], ["Ga", 0.8297, 0.6683, 0.5721], ["Ga", 0.8281, 0.1667, 0.5715], ["N", 0.1661, 0.6682, 0.5586], ["N", 0.3324, 0.0045, 0.5582], ["N", 0.1617, 0.1683, 0.5591], ["N", 0.3272, 0.4993, 0.5609], ["N", 0.4955, 0.8306, 0.5569], ["N", 0.4977, 0.3352, 0.5575], ["N", 0.6652, 0.6673, 0.5588], ["N", 0.83, 0.0005, 0.5588], ["N", 0.6645, 0.1691, 0.5587], ["N", 0.8291, 0.4991, 0.56], ["N", 0.9952, 0.8365, 0.5583], ["N", 0.9964, 0.3366, 0.5596], ["Ga", 0.1672, 0.6662, 0.5189], ["Ga", 0.3335, 0.001, 0.5184], ["Ga", 0.1656, 0.1672, 0.5193], ["Ga", 0.3319, 0.4997, 0.52], ["Ga", 0.4992, 0.8321, 0.5182], ["Ga", 0.5002, 0.3338, 0.5185], ["Ga", 0.6666, 0.6667, 0.519], ["Ga", 0.833, 0.9998, 0.5191], ["Ga", 0.6671, 0.1677, 0.5188], ["Ga", 0.8328, 0.4997, 0.5195], ["Ga", 0.9985, 0.8341, 0.5187], ["Ga", 0.0001, 0.3342, 0.5195], ["N", 0.0, 0.5, 0.5058], ["N", 0.1667, 0.8333, 0.5058], ["N", 0.0, 0.0, 0.5058], ["N", 0.1667, 0.3333, 0.5058], ["N", 0.3333, 0.6667, 0.5058], ["N", 0.3333, 0.1667, 0.5058], ["N", 0.5, 0.5, 0.5058], ["N", 0.6667, 0.8333, 0.5058], ["N", 0.5, 0.0, 0.5058], ["N", 0.6667, 0.3333, 0.5058], ["N", 0.8333, 0.6667, 0.5058], ["N", 0.8333, 0.1667, 0.5058], ["Ga", 0.0, 0.5, 0.4659], ["Ga", 0.1667, 0.8333, 0.4659], ["Ga", 0.0, 0.0, 0.4659], ["Ga", 0.1667, 0.3333, 0.4659], ["Ga", 0.3333, 0.6667, 0.4659], ["Ga", 0.3333, 0.1667, 0.4659], ["Ga", 0.5, 0.5, 0.4659], ["Ga", 0.6667, 0.8333, 0.4659], ["Ga", 0.5, 0.0, 0.4659], ["Ga", 0.6667, 0.3333, 0.4659], ["Ga", 0.8333, 0.6667, 0.4659], ["Ga", 0.8333, 0.1667, 0.4659], ["N", 0.1667, 0.6667, 0.4529], ["N", 0.3333, 1.0, 0.4529], ["N", 0.1667, 0.1667, 0.4529], ["N", 0.3333, 0.5, 0.4529], ["N", 0.5, 0.8333, 0.4529], ["N", 0.5, 0.3333, 0.4529], ["N", 0.6667, 0.6667, 0.4529], ["N", 0.8333, 1.0, 0.4529], ["N", 0.6667, 0.1667, 0.4529], ["N", 0.8333, 0.5, 0.4529], ["N", 0.0, 0.8333, 0.4529], ["N", 1.0, 0.3333, 0.4529], ["Ga", 0.1667, 0.6667, 0.413], ["Ga", 0.3333, 1.0, 0.413], ["Ga", 0.1667, 0.1667, 0.413], ["Ga", 0.3333, 0.5, 0.413], ["Ga", 0.5, 0.8333, 0.413], ["Ga", 0.5, 0.3333, 0.413], ["Ga", 0.6667, 0.6667, 0.413], ["Ga", 0.8333, 1.0, 0.413], ["Ga", 0.6667, 0.1667, 0.413], ["Ga", 0.8333, 0.5, 0.413], ["Ga", 0.0, 0.8333, 0.413], ["Ga", 1.0, 0.3333, 0.413], ["N", 0.0, 0.5, 0.4], ["N", 0.1667, 0.8333, 0.4], ["N", 0.0, 0.0, 0.4], ["N", 0.1667, 0.3333, 0.4], ["N", 0.3333, 0.6667, 0.4], ["N", 0.3333, 0.1667, 0.4], ["N", 0.5, 0.5, 0.4], ["N", 0.6667, 0.8333, 0.4], ["N", 0.5, 0.0, 0.4], ["N", 0.6667, 0.3333, 0.4], ["N", 0.8333, 0.6667, 0.4], ["N", 0.8333, 0.1667, 0.4], ["Ga", 0.0, 0.5, 0.3601], ["Ga", 0.1667, 0.8333, 0.3601], ["Ga", 0.0, 0.0, 0.3601], ["Ga", 0.1667, 0.3333, 0.3601], ["Ga", 0.3333, 0.6667, 0.3601], ["Ga", 0.3333, 0.1667, 0.3601], ["Ga", 0.5, 0.5, 0.3601], ["Ga", 0.6667, 0.8333, 0.3601], ["Ga", 0.5, 0.0, 0.3601], ["Ga", 0.6667, 0.3333, 0.3601], ["Ga", 0.8333, 0.6667, 0.3601], ["Ga", 0.8333, 0.1667, 0.3601], ["N", 0.1667, 0.6667, 0.347], ["N", 0.3333, 1.0, 0.347], ["N", 0.1667, 0.1667, 0.347], ["N", 0.3333, 0.5, 0.347], ["N", 0.5, 0.8333, 0.347], ["N", 0.5, 0.3333, 0.347], ["N", 0.6667, 0.6667, 0.347], ["N", 0.8333, 1.0, 0.347], ["N", 0.6667, 0.1667, 0.347], ["N", 0.8333, 0.5, 0.347], ["N", 0.0, 0.8333, 0.347], ["N", 1.0, 0.3333, 0.347], ["H", 0.3333, 1.0, 0.3262], ["H", 0.1667, 0.1667, 0.3262], ["H", 0.3333, 0.5, 0.3262], ["H", 0.5, 0.8333, 0.3262], ["H", 0.6667, 0.6667, 0.3262], ["H", 0.6667, 0.1667, 0.3262], ["H", 0.8333, 0.5, 0.3262], ["H", 0.0, 0.8333, 0.3262], ["H", 1.0, 0.3333, 0.3262], ["Ga", 0.0076, 0.503, 0.9985], ["Ga", 0.1676, 0.8297, 0.0035], ["Ga", 0.0042, 0.9984, 0.999], ["Ga", 0.1701, 0.3313, 0.9965], ["Ga", 0.3366, 0.6667, 0.9999], ["Ga", 0.3406, 0.1675, 0.9969], ["Ga", 0.5008, 0.4976, 0.0018], ["Ga", 0.6704, 0.8341, 0.0035], ["Ga", 0.5041, 0.9985, 0.9997], ["Ga", 0.6698, 0.3307, 0.0019], ["Ga", 0.8333, 0.6625, 0.9992], ["Ga", 0.8385, 0.1661, 0.0008], ["N", 0.1695, 0.663, 0.0144], ["N", 0.3385, 0.0005, 0.0123], ["N", 0.173, 0.1667, 0.0116], ["N", 0.3345, 0.499, 0.0123], ["N", 0.5012, 0.8328, 0.0137], ["N", 0.5022, 0.3305, 0.0138], ["N", 0.6696, 0.6656, 0.0134], ["N", 0.84, 0.0017, 0.0141], ["N", 0.6699, 0.1647, 0.0134], ["N", 0.8397, 0.5002, 0.0124], ["N", 0.998, 0.8274, 0.0134], ["N", 0.0044, 0.335, 0.0115], ["Ga", 0.1667, 0.6653, 0.0534], ["Ga", 0.335, 0.0017, 0.0525], ["Ga", 0.1681, 0.1672, 0.0515], ["Ga", 0.3325, 0.4994, 0.0523], ["Ga", 0.4991, 0.8332, 0.0532], ["Ga", 0.4991, 0.3319, 0.053], ["Ga", 0.6674, 0.6662, 0.0532], ["Ga", 0.8354, 0.0011, 0.0533], ["Ga", 0.667, 0.1661, 0.0531], ["Ga", 0.8353, 0.5009, 0.0526], ["Ga", 0.9987, 0.8327, 0.0529], ["Ga", 0.0015, 0.3342, 0.052], ["N", 0.0, 0.5, 0.066], ["N", 0.1667, 0.8333, 0.066], ["N", 0.0, 0.0, 0.066], ["N", 0.1667, 0.3333, 0.066], ["N", 0.3333, 0.6667, 0.066], ["N", 0.3333, 0.1667, 0.066], ["N", 0.5, 0.5, 0.066], ["N", 0.6667, 0.8333, 0.066], ["N", 0.5, 0.0, 0.066], ["N", 0.6667, 0.3333, 0.066], ["N", 0.8333, 0.6667, 0.066], ["N", 0.8333, 0.1667, 0.066], ["Ga", 0.0, 0.5, 0.1059], ["Ga", 0.1667, 0.8333, 0.1059], ["Ga", 0.0, 0.0, 0.1059], ["Ga", 0.1667, 0.3333, 0.1059], ["Ga", 0.3333, 0.6667, 0.1059], ["Ga", 0.3333, 0.1667, 0.1059], ["Ga", 0.5, 0.5, 0.1059], ["Ga", 0.6667, 0.8333, 0.1059], ["Ga", 0.5, 0.0, 0.1059], ["Ga", 0.6667, 0.3333, 0.1059], ["Ga", 0.8333, 0.6667, 0.1059], ["Ga", 0.8333, 0.1667, 0.1059], ["N", 0.1667, 0.6667, 0.1189], ["N", 0.3333, 1.0, 0.1189], ["N", 0.1667, 0.1667, 0.1189], ["N", 0.3333, 0.5, 0.1189], ["N", 0.5, 0.8333, 0.1189], ["N", 0.5, 0.3333, 0.1189], ["N", 0.6667, 0.6667, 0.1189], ["N", 0.8333, 1.0, 0.1189], ["N", 0.6667, 0.1667, 0.1189], ["N", 0.8333, 0.5, 0.1189], ["N", 0.0, 0.8333, 0.1189], ["N", 1.0, 0.3333, 0.1189], ["Ga", 0.1667, 0.6667, 0.1588], ["Ga", 0.3333, 1.0, 0.1588], ["Ga", 0.1667, 0.1667, 0.1588], ["Ga", 0.3333, 0.5, 0.1588], ["Ga", 0.5, 0.8333, 0.1588], ["Ga", 0.5, 0.3333, 0.1588], ["Ga", 0.6667, 0.6667, 0.1588], ["Ga", 0.8333, 1.0, 0.1588], ["Ga", 0.6667, 0.1667, 0.1588], ["Ga", 0.8333, 0.5, 0.1588], ["Ga", 0.0, 0.8333, 0.1588], ["Ga", 1.0, 0.3333, 0.1588], ["N", 0.0, 0.5, 0.1718], ["N", 0.1667, 0.8333, 0.1718], ["N", 0.0, 0.0, 0.1718], ["N", 0.1667, 0.3333, 0.1718], ["N", 0.3333, 0.6667, 0.1718], ["N", 0.3333, 0.1667, 0.1718], ["N", 0.5, 0.5, 0.1718], ["N", 0.6667, 0.8333, 0.1718], ["N", 0.5, 0.0, 0.1718], ["N", 0.6667, 0.3333, 0.1718], ["N", 0.8333, 0.6667, 0.1718], ["N", 0.8333, 0.1667, 0.1718], ["Ga", 0.0, 0.5, 0.2117], ["Ga", 0.1667, 0.8333, 0.2117], ["Ga", 0.0, 0.0, 0.2117], ["Ga", 0.1667, 0.3333, 0.2117], ["Ga", 0.3333, 0.6667, 0.2117], ["Ga", 0.3333, 0.1667, 0.2117], ["Ga", 0.5, 0.5, 0.2117], ["Ga", 0.6667, 0.8333, 0.2117], ["Ga", 0.5, 0.0, 0.2117], ["Ga", 0.6667, 0.3333, 0.2117], ["Ga", 0.8333, 0.6667, 0.2117], ["Ga", 0.8333, 0.1667, 0.2117], ["N", 0.1667, 0.6667, 0.2248], ["N", 0.3333, 1.0, 0.2248], ["N", 0.1667, 0.1667, 0.2248], ["N", 0.3333, 0.5, 0.2248], ["N", 0.5, 0.8333, 0.2248], ["N", 0.5, 0.3333, 0.2248], ["N", 0.6667, 0.6667, 0.2248], ["N", 0.8333, 1.0, 0.2248], ["N", 0.6667, 0.1667, 0.2248], ["N", 0.8333, 0.5, 0.2248], ["N", 0.0, 0.8333, 0.2248], ["N", 1.0, 0.3333, 0.2248], ["H", 0.3333, 1.0, 0.2455], ["H", 0.1667, 0.1667, 0.2455], ["H", 0.3333, 0.5, 0.2455], ["H", 0.5, 0.8333, 0.2455], ["H", 0.6667, 0.6667, 0.2455], ["H", 0.6667, 0.1667, 0.2455], ["H", 0.8333, 0.5, 0.2455], ["H", 0.0, 0.8333, 0.2455], ["H", 1.0, 0.3333, 0.2455], ["Si", 0.4842, 0.3312, 0.6194], ["O", 0.0499, 0.6405, 0.7224], ["Si", 0.1855, 0.6846, 0.9519], ["O", 0.2981, 0.3119, 0.8106], ["Si", 0.9315, 0.057, 0.682], ["O", 0.2288, 0.3601, 0.6914], ["O", 0.1387, 0.3793, 0.7849], ["O", 0.2871, 0.5818, 0.8431], ["O", 0.5968, 0.4185, 0.9216], ["O", 0.4547, 0.0389, 0.7616], ["O", 0.2639, 0.9832, 0.8003], ["O", 0.9958, 0.0312, 0.6111], ["Ca", 0.9367, 0.3567, 0.8588], ["O", 0.2256, 0.792, 0.867], ["O", 0.3814, 0.0663, 0.6562], ["Si", 0.6851, 0.9981, 0.9534], ["Si", 0.2164, 0.2164, 0.7035], ["Ca", 0.5693, 0.9673, 0.8546], ["O", 0.1184, 0.5944, 0.7712], ["Ca", 0.5402, 0.1644, 0.9304], ["O", 0.9344, 0.4413, 0.6862], ["O", 0.8926, 0.3212, 0.7695], ["O", 0.045, 0.5334, 0.9597], ["O", 0.0513, 0.1157, 0.7907], ["O", 0.8175, 0.8956, 0.6771], ["Ca", 0.3338, 0.3325, 0.9348], ["O", 0.8315, 0.1576, 0.6095], ["Ca", 0.1141, 0.5523, 0.6556], ["O", 0.0539, 0.2425, 0.8361], ["O", 0.359, 0.1621, 0.9592], ["O", 0.2149, 0.5214, 0.7298], ["O", 0.5757, 0.8909, 0.7631], ["Ca", 0.4591, 0.5411, 0.828], ["Ca", 0.8178, 0.7112, 0.6578], ["O", 0.7731, 0.0061, 0.8692], ["O", 0.6849, 0.6154, 0.8408], ["Ca", 0.2901, 0.1656, 0.7727], ["O", 0.4749, 0.3375, 0.6525], ["O", 0.5137, 0.4801, 0.9646], ["O", 0.4359, 0.8853, 0.8068], ["Ca", 0.6862, 0.3485, 0.7715], ["O", 0.3672, 0.223, 0.6987], ["O", 0.6314, 0.818, 0.6077], ["O", 0.3383, 0.1952, 0.6082], ["Ca", 0.7619, 0.2252, 0.7065], ["O", 0.1985, 0.7351, 0.9199], ["O", 0.3843, 0.4619, 0.8755], ["Si", 0.1323, 0.2627, 0.8076], ["O", 0.8339, 0.5258, 0.8657], ["O", 0.4646, 0.6617, 0.7912], ["O", 0.948, 0.1521, 0.6545], ["Ca", 0.608, 0.4799, 0.8793], ["O", 0.001, 0.9659, 0.9632], ["Ca", 0.1784, 0.7021, 0.8223], ["O", 0.1385, 0.4466, 0.8897], ["O", 0.5344, 0.1714, 0.8054], ["Si", 0.012, 0.6937, 0.6187], ["O", 0.0176, 0.5532, 0.6102], ["Si", 0.4164, 0.0145, 0.7947], ["Si", 0.8139, 0.0832, 0.898], ["Ca", 0.1828, 0.0071, 0.6366], ["O", 0.1665, 0.8067, 0.9664], ["O", 0.5095, 0.4783, 0.6082], ["O", 0.8105, 0.6027, 0.6956], ["O", 0.9694, 0.1064, 0.9063], ["Si", 0.0245, 0.4377, 0.7864], ["Si", 0.6473, 0.4707, 0.9525], ["O", 0.3796, 0.6977, 0.8906], ["Ca", 0.5566, 0.8121, 0.689], ["O", 0.2195, 0.1411, 0.9038], ["O", 0.6135, 0.304, 0.61], ["O", 0.171, 0.3317, 0.9597], ["O", 0.7851, 0.6232, 0.9604], ["Ca", 0.8944, 0.9953, 0.831], ["O", 0.4619, 0.5656, 0.7147], ["Ca", 0.9818, 0.181, 0.7521], ["Si", 0.9725, 0.1614, 0.6216], ["Si", 0.3144, 0.8026, 0.8944], ["O", 0.5482, 0.0108, 0.9614], ["O", 0.7203, 0.4229, 0.8171], ["O", 0.5603, 0.9857, 0.7156], ["Si", 0.5038, 0.8367, 0.6196], ["O", 0.6087, 0.2493, 0.6822], ["O", 0.0577, 0.0087, 0.8619], ["Ca", 0.017, 0.7682, 0.8709], ["O", 0.3195, 0.7884, 0.7398], ["Ca", 0.1769, 0.973, 0.9403], ["O", 0.7808, 0.4177, 0.7296], ["O", 0.6934, 0.2013, 0.8468], ["Ca", 0.2738, 0.225, 0.857], ["O", 0.676, 0.8585, 0.9662], ["O", 0.7053, 0.9733, 0.9212], ["O", 0.1873, 0.2083, 0.7357], ["Ca", 0.589, 0.4401, 0.7149], ["O", 0.0048, 0.4725, 0.8167], ["O", 0.8986, 0.1242, 0.7082], ["Si", 0.896, 0.5298, 0.7074], ["O", 0.5039, 0.2883, 0.8518], ["O", 0.1097, 0.3055, 0.6114], ["Ca", 0.8255, 0.8282, 0.9391], ["Ca", 0.6215, 0.127, 0.6382], ["O", 0.8625, 0.6799, 0.6098], ["O", 0.4994, 0.3705, 0.7579], ["Ca", 0.0157, 0.3412, 0.9318], ["Si", 0.2886, 0.5415, 0.875], ["O", 0.322, 0.6828, 0.9628], ["Si", 0.3083, 0.5214, 0.7025], ["O", 0.4361, 0.9627, 0.8993], ["O", 0.6694, 0.3444, 0.9643], ["O", 0.8228, 0.1444, 0.9627], ["Si", 0.4772, 0.9259, 0.7431], ["O", 0.6686, 0.8968, 0.8157], ["O", 0.5051, 0.9753, 0.6057], ["O", 0.9539, 0.7016, 0.8259], ["O", 0.0966, 0.0849, 0.6853], ["O", 0.9963, 0.8811, 0.908], ["Si", 0.4548, 0.208, 0.6727], ["Si", 0.5447, 0.8282, 0.7942], ["Si", 0.8058, 0.574, 0.8355], ["Si", 0.6133, 0.2707, 0.833], ["O", 0.1427, 0.8364, 0.6059], ["O", 0.3535, 0.7003, 0.611], ["O", 0.0294, 0.7197, 0.651], ["Si", 0.1731, 0.6393, 0.7398], ["Ca", 0.3808, 0.4879, 0.7605], ["O", 0.8251, 0.2322, 0.9015], ["Si", 0.0589, 0.0359, 0.8943], ["O", 0.5412, 0.8914, 0.6504], ["O", 0.3139, 0.6289, 0.6804]]}, "definitions": "The barrier for holes is the channel's valence edge less the insulator's, and that for electrons is the insulator's conduction edge less the channel's. By our own rule, the glass's valence edge passes over one filled level for every 20 anions, which in oxides usually puts it 0.2 to 0.7 eV under the highest, and with nitrogen can put it further. Its conduction edge passes over up to as many empty levels that are spread over fewer than ten atoms.", "run_times": ["r²SCAN and HSE06 on the channel's crystal (4 atoms): 11 s on 16 vCPUs (Intel Xeon).", "melt, quench and vibrations of the glass with PET-MAD, 6 runs (115 atoms): 2,171 to 2,565 s each on 4 vCPUs (AMD EPYC).", "r²SCAN relaxation of the glass in the DFT code, 6 runs (115 atoms): 167 to 772 s each on 16 vCPUs (AMD EPYC, Intel Xeon).", "levels of the glass in the DFT code, once with HSE06 and twice with dielectric-dependent PBE0, 6 runs (115 atoms): 275 to 864 s each on 16 vCPUs (AMD EPYC, Intel Xeon).", "melt and quench of the insulator on the channel with PET-MAD, 10 runs (297 atoms): 1,211 to 1,948 s each on 16 vCPUs (AMD EPYC).", "r²SCAN relaxation of the stack in the DFT code, 10 runs (387 atoms): 378 to 1,116 s each on 16 vCPUs (AMD EPYC, Intel Xeon)."]}